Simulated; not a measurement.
{"material": "amorphous Ti₀.₆Y₀.₄O₁.₈ on SiGe", "family": "amorphous insulators on silicon, germanium and other cubic channels", "design": {"channel": "SiGe", "host": "Ti", "guest": "Y", "share": 0.4, "nitrogen": 0}, "what": "one periodic stack of amorphous Ti₀.₆Y₀.₄O₁.₈ and SiGe(001), with two interfaces", "formula": "Ti24Y16Ge44O88Si44", "method": "A stack is periodic, with two abrupt interfaces on SiGe(001), and has no native oxide, interlayer, hydrogen or fixed charge. The insulator has just enough extra anions to take the electrons of the faces' cut bonds. The channel is an unstrained, ordered cell of eight atoms, and not a random alloy. The insulator was melted and quenched between the faces by the learned potential PET-MAD, with every mass set to 25 u, under restraints that keep the channel whole, its back bonds free of anions, the anions apart and the film unpolarised. Then r²SCAN relaxed it for up to about eight steps at one k-point, with the channel's inner planes held, and lined up the two sides by the potentials at their atoms. The insulator's edges are medians over 6 cells of the glass alone, which PET-MAD quenched and r²SCAN relaxed. They are from PBE0 with 1/ε∞ of exact exchange, in one snapshot of PET-MAD's zero-point and 300 K vibrations. The channel's edges are HSE06's at r²SCAN's lattice, with the valence edge raised as spin–orbit coupling raises r²SCAN's. The code is our DFT code, but for the channel's lattice and spin–orbit shift and the glass's ε∞, which are VASP's.", "check_against_measurements": {"summary": "This method failed its check, against internal photoemission from one group on 12 channels and photoemission from seven groups on silicon. Between channels, a change in the insulator's conduction edge over the channel's valence edge was 0.68 eV off (root mean square), where 0.5 was allowed and predicting no change gives 0.70. A change of insulator was 0.69 eV off for electrons, against 0.64, and 0.87 for holes, against 0.92. Without silica, both were about twice as far off as predicting no change. Against internal photoemission, the conduction edges of insulators other than silica lay 0.5 eV too low on silicon, on average, and 0.5 eV too high on germanium. Barriers for holes were 0.7 eV too high on average, and Al₂O₃'s and HfO₂'s on silicon 0.9 to 2.3 eV too high. Nine of the alloy channels weren't compared, SiGe among them. The channel's gap, which the barrier for electrons subtracts, is unchecked, as are the density, the permittivity and the bonds.", "properties": {}}, "caveats": ["The potential feels no long-range field, and it sets where the ions near the interface end up, and so the interface's dipole. Melting eight pairs again in r²SCAN moved their mean barriers by up to 0.7 eV, and the standard errors leave that out.", "A stack has a gap if r²SCAN gives it over 0.3 eV at its one k-point. The others are averaged in, and the mean is unsound if they are the majority.", "By our own rule, a cell is partly crystallised if its cations' strongest Bragg peak is over half a perfect crystal's. Glassy ones have 0.15 to 0.4 of it, and some lie between.", "The hybrid's gaps of these glasses can miss those of real films by about 2 eV either way. Silica's is 9.9 eV against a measured 8.9 (Afanas'ev and Stesmans, 2000)."], "this_stack": {"electron_barrier_ev": 0.624, "hole_barrier_ev": 3.578, "r2scan_gap_at_one_k_point_ev": 0.626}, "mean_of_all_stacks": {"electron_barrier_ev": 1.137, "hole_barrier_ev": 3.067, "percent_with_a_gap": 80.0}, "partly_crystallised": false, "strongest_bragg_peak_of_the_cations": 0.236, "mean_atom_of_the_channel_faces": {"bonds_to_insulator_anions": 2.0, "bonds_to_insulator_cations": 0.0, "bonds_along_the_face": 0.0, "share_with_under_four_bonds": 0.0}, "largest_force_left_ev_angstrom": 0.076, "quench_ps": 14.1, "structure_from_learned_potential": {"lattice_angstrom": [[11.106, 0.0, 0.0], [0.0, 11.106, 0.0], [0.0, 0.0, 30.763]], "sites_fractional": [["Si", 0.987, 0.9787, 0.455], ["Ge", 0.2669, 0.271, 0.4521], ["Si", 0.0323, 0.5068, 0.4565], ["Ge", 0.2255, 0.7323, 0.4548], ["Si", 0.5129, 0.0246, 0.4538], ["Ge", 0.7247, 0.2284, 0.4494], ["Si", 0.4929, 0.4622, 0.4591], ["Ge", 0.7727, 0.7777, 0.4481], ["Si", 0.1277, 0.3808, 0.4055], ["Ge", 0.3805, 0.1279, 0.406], ["Si", 0.1186, 0.8732, 0.4071], ["Ge", 0.3912, 0.6218, 0.4144], ["Si", 0.6167, 0.3721, 0.4053], ["Ge", 0.8839, 0.1221, 0.4083], ["Si", 0.6201, 0.885, 0.4072], ["Ge", 0.8872, 0.6186, 0.4105], ["Si", 0.0048, 0.2511, 0.3625], ["Ge", 0.2469, 0.0008, 0.3629], ["Si", 0.0014, 0.7463, 0.3617], ["Ge", 0.2556, 0.5076, 0.363], ["Si", 0.5011, 0.2494, 0.3596], ["Ge", 0.749, 0.004, 0.3615], ["Si", 0.5035, 0.7506, 0.3639], ["Ge", 0.7491, 0.5023, 0.3637], ["Si", 0.1223, 0.125, 0.3159], ["Ge", 0.3778, 0.375, 0.3159], ["Si", 0.1223, 0.625, 0.3159], ["Ge", 0.3778, 0.875, 0.3159], ["Si", 0.6223, 0.125, 0.3159], ["Ge", 0.8778, 0.375, 0.3159], ["Si", 0.6223, 0.625, 0.3159], ["Ge", 0.8778, 0.875, 0.3159], ["Si", 0.0027, 0.0, 0.2708], ["Ge", 0.2472, 0.25, 0.2708], ["Si", 0.0027, 0.5, 0.2708], ["Ge", 0.2472, 0.75, 0.2708], ["Si", 0.5027, 0.0, 0.2708], ["Ge", 0.7472, 0.25, 0.2708], ["Si", 0.5027, 0.5, 0.2708], ["Ge", 0.7472, 0.75, 0.2708], ["Si", 0.1223, 0.375, 0.2256], ["Ge", 0.3778, 0.125, 0.2256], ["Si", 0.1223, 0.875, 0.2256], ["Ge", 0.3778, 0.625, 0.2256], ["Si", 0.6223, 0.375, 0.2256], ["Ge", 0.8778, 0.125, 0.2256], ["Si", 0.6223, 0.875, 0.2256], ["Ge", 0.8778, 0.625, 0.2256], ["Si", 0.0027, 0.25, 0.1805], ["Ge", 0.2472, 0.0, 0.1805], ["Si", 0.0027, 0.75, 0.1805], ["Ge", 0.2472, 0.5, 0.1805], ["Si", 0.5027, 0.25, 0.1805], ["Ge", 0.7472, 0.0, 0.1805], ["Si", 0.5027, 0.75, 0.1805], ["Ge", 0.7472, 0.5, 0.1805], ["Si", 0.1223, 0.125, 0.1354], ["Ge", 0.3778, 0.375, 0.1354], ["Si", 0.1223, 0.625, 0.1354], ["Ge", 0.3778, 0.875, 0.1354], ["Si", 0.6223, 0.125, 0.1354], ["Ge", 0.8778, 0.375, 0.1354], ["Si", 0.6223, 0.625, 0.1354], ["Ge", 0.8778, 0.875, 0.1354], ["Si", 0.0016, 0.0053, 0.0885], ["Ge", 0.251, 0.2409, 0.0914], ["Si", 0.0009, 0.5065, 0.0913], ["Ge", 0.2419, 0.7514, 0.0885], ["Si", 0.5017, 0.0045, 0.0895], ["Ge", 0.7433, 0.2515, 0.0884], ["Si", 0.5035, 0.5051, 0.0905], ["Ge", 0.7473, 0.7505, 0.0892], ["Si", 0.1193, 0.3686, 0.053], ["Ge", 0.3801, 0.127, 0.0419], ["Si", 0.1186, 0.8811, 0.0418], ["Ge", 0.3845, 0.6327, 0.0454], ["Si", 0.6207, 0.3851, 0.0435], ["Ge", 0.878, 0.1327, 0.0423], ["Si", 0.6195, 0.8774, 0.0454], ["Ge", 0.8892, 0.6386, 0.0438], ["Si", 0.9904, 0.2805, 0.0022], ["Ge", 0.2745, 0.9736, 0.9961], ["Si", 0.9764, 0.789, 0.9933], ["Ge", 0.2607, 0.4779, 0.0114], ["Si", 0.4771, 0.2823, 0.0004], ["Ge", 0.7571, 0.9897, 0.999], ["Si", 0.4933, 0.7672, 0.9979], ["Ge", 0.7774, 0.4952, 0.0001], ["O", 0.5048, 0.6843, 0.8376], ["O", 0.2578, 0.5251, 0.7038], ["O", 0.5571, 0.2179, 0.9646], ["O", 0.405, 0.6566, 0.5609], ["O", 0.5807, 0.2111, 0.6129], ["O", 0.4871, 0.3098, 0.7463], ["Ti", 0.249, 0.2813, 0.5895], ["O", 0.9885, 0.0661, 0.6519], ["O", 0.4548, 0.1592, 0.8909], ["Ti", 0.6418, 0.7596, 0.8182], ["Ti", 0.4002, 0.4405, 0.7165], ["O", 0.0478, 0.0407, 0.4973], ["Ti", 0.9975, 0.0661, 0.8094], ["O", 0.7101, 0.7364, 0.4971], ["O", 0.9688, 0.6272, 0.8665], ["O", 0.4054, 0.0637, 0.6594], ["Y", 0.5926, 0.6622, 0.54], ["O", 0.124, 0.967, 0.7731], ["O", 0.2333, 0.8026, 0.5082], ["O", 0.2597, 0.8489, 0.8411], ["Ti", 0.6566, 0.5618, 0.7376], ["O", 0.2158, 0.5444, 0.8776], ["O", 0.7826, 0.5527, 0.9463], ["Ti", 0.4731, 0.0885, 0.6069], ["O", 0.5616, 0.9524, 0.5976], ["O", 0.6018, 0.5113, 0.5909], ["O", 0.3159, 0.296, 0.8207], ["O", 0.4777, 0.4214, 0.6655], ["O", 0.2158, 0.7334, 0.7603], ["Y", 0.2528, 0.017, 0.5222], ["O", 0.2084, 0.2162, 0.5019], ["O", 0.7508, 0.9482, 0.6619], ["O", 0.57, 0.4936, 0.5017], ["O", 0.0745, 0.6815, 0.6928], ["O", 0.2468, 0.2654, 0.648], ["Ti", 0.6316, 0.8578, 0.6387], ["O", 0.6669, 0.0567, 0.8635], ["O", 0.9373, 0.4353, 0.8087], ["O", 0.7106, 0.2807, 0.8973], ["O", 0.7596, 0.4965, 0.8571], ["O", 0.6151, 0.1199, 0.4708], ["Y", 0.309, 0.6568, 0.8276], ["O", 0.3461, 0.1467, 0.5732], ["Ti", 0.0915, 0.8365, 0.7284], ["Ti", 0.2658, 0.752, 0.5662], ["O", 0.0574, 0.2201, 0.7961], ["O", 0.7612, 0.2724, 0.8054], ["O", 0.9778, 0.3521, 0.8887], ["Ti", 0.4614, 0.9957, 0.714], ["O", 0.7764, 0.2814, 0.4996], ["Y", 0.9086, 0.2957, 0.7536], ["O", 0.7153, 0.4164, 0.7308], ["Ti", 0.873, 0.0283, 0.6897], ["O", 0.9081, 0.3962, 0.9865], ["Ti", 0.6175, 0.1542, 0.9111], ["Ti", 0.4322, 0.5298, 0.6096], ["O", 0.1508, 0.1006, 0.8692], ["Ti", 0.8182, 0.3378, 0.8559], ["Y", 0.6317, 0.28, 0.6841], ["Y", 0.19, 0.0871, 0.6768], ["O", 0.7104, 0.0346, 0.9458], ["O", 0.0922, 0.2491, 0.5807], ["Ti", 0.0247, 0.1655, 0.9043], ["O", 0.3881, 0.8608, 0.9848], ["Ti", 0.2832, 0.943, 0.7921], ["O", 0.425, 0.9812, 0.4921], ["Y", 0.1262, 0.3805, 0.8349], ["O", 0.4822, 0.5766, 0.7395], ["Ti", 0.7357, 0.5689, 0.6325], ["Y", 0.6229, 0.6003, 0.9029], ["Y", 0.3509, 0.7299, 0.7044], ["Y", 0.8176, 0.9481, 0.8886], ["Ti", 0.8817, 0.5861, 0.8215], ["O", 0.6481, 0.8971, 0.7909], ["O", 0.322, 0.4284, 0.5861], ["O", 0.9055, 0.1443, 0.8592], ["O", 0.2684, 0.3223, 0.7342], ["O", 0.8138, 0.1962, 0.6918], ["O", 0.7261, 0.766, 0.8686], ["O", 0.0683, 0.4439, 0.6421], ["O", 0.1401, 0.6804, 0.5972], ["O", 0.512, 0.8546, 0.6821], ["O", 0.2282, 0.9943, 0.9433], ["O", 0.2013, 0.5198, 0.7926], ["Ti", 0.3021, 0.4545, 0.9168], ["O", 0.4033, 0.8797, 0.7562], ["O", 0.9831, 0.6633, 0.7767], ["O", 0.1248, 0.6134, 0.471], ["O", 0.6712, 0.7246, 0.6065], ["O", 0.2414, 0.3078, 0.8971], ["O", 0.856, 0.8676, 0.981], ["O", 0.3548, 0.0796, 0.814], ["O", 0.8828, 0.8846, 0.4681], ["O", 0.1874, 0.513, 0.9611], ["O", 0.0352, 0.7428, 0.9479], ["O", 0.3808, 0.3748, 0.4715], ["Y", 0.1223, 0.8992, 0.896], ["O", 0.9769, 0.9255, 0.8439], ["Ti", 0.0478, 0.6111, 0.6384], ["O", 0.2822, 0.9021, 0.5824], ["Y", 0.9828, 0.2397, 0.5199], ["O", 0.7598, 0.4, 0.6361], ["O", 0.6952, 0.6283, 0.6855], ["O", 0.0339, 0.4478, 0.7285], ["O", 0.2057, 0.8882, 0.6914], ["O", 0.383, 0.6468, 0.6427], ["Ti", 0.3143, 0.1786, 0.8661], ["Ti", 0.3581, 0.2247, 0.7685], ["Ti", 0.1477, 0.3767, 0.6919], ["O", 0.728, 0.6404, 0.7843], ["O", 0.4502, 0.4991, 0.9056], ["O", 0.8769, 0.0784, 0.7672], ["O", 0.8904, 0.6133, 0.6223], ["O", 0.369, 0.3744, 0.9826], ["O", 0.5804, 0.0939, 0.729], ["O", 0.9939, 0.4224, 0.4959], ["Ti", 0.1061, 0.5886, 0.751], ["O", 0.0626, 0.2382, 0.6996], ["O", 0.8531, 0.2386, 0.575], ["Y", 0.9382, 0.2693, 0.6342], ["O", 0.9787, 0.0213, 0.925], ["Y", 0.6873, 0.0877, 0.7935], ["Y", 0.6869, 0.3237, 0.5641], ["Y", 0.9912, 0.5368, 0.9277], ["O", 0.0575, 0.2276, 0.9606], ["O", 0.3188, 0.0854, 0.7342], ["O", 0.5629, 0.703, 0.9594], ["O", 0.949, 0.8985, 0.7154]]}, "structure_after_r2scan": {"lattice_angstrom": [[11.106, 0.0, 0.0], [0.0, 11.106, 0.0], [0.0, 0.0, 30.763]], "sites_fractional": [["Si", 0.9812, 0.9769, 0.4526], ["Ge", 0.2641, 0.2704, 0.45], ["Si", 0.0257, 0.5047, 0.4521], ["Ge", 0.217, 0.727, 0.4514], ["Si", 0.5081, 0.0212, 0.4509], ["Ge", 0.7171, 0.226, 0.4468], ["Si", 0.4861, 0.4628, 0.4558], ["Ge", 0.7673, 0.7773, 0.4478], ["Si", 0.1258, 0.3783, 0.4037], ["Ge", 0.3763, 0.1274, 0.4046], ["Si", 0.1146, 0.8714, 0.4057], ["Ge", 0.3859, 0.6232, 0.4134], ["Si", 0.6126, 0.3709, 0.4039], ["Ge", 0.8801, 0.1235, 0.4074], ["Si", 0.6179, 0.8813, 0.4065], ["Ge", 0.8796, 0.6196, 0.4102], ["Si", 0.003, 0.2499, 0.3613], ["Ge", 0.2447, 0.9981, 0.3617], ["Si", 0.9973, 0.7439, 0.361], ["Ge", 0.2541, 0.5055, 0.3619], ["Si", 0.4984, 0.2477, 0.3585], ["Ge", 0.7468, 0.0015, 0.3609], ["Si", 0.5017, 0.7494, 0.3629], ["Ge", 0.7469, 0.5001, 0.3626], ["Si", 0.1223, 0.125, 0.3159], ["Ge", 0.3778, 0.375, 0.3159], ["Si", 0.1223, 0.625, 0.3159], ["Ge", 0.3778, 0.875, 0.3159], ["Si", 0.6223, 0.125, 0.3159], ["Ge", 0.8778, 0.375, 0.3159], ["Si", 0.6223, 0.625, 0.3159], ["Ge", 0.8778, 0.875, 0.3159], ["Si", 0.0027, 0.0, 0.2708], ["Ge", 0.2472, 0.25, 0.2708], ["Si", 0.0027, 0.5, 0.2708], ["Ge", 0.2472, 0.75, 0.2708], ["Si", 0.5027, 0.0, 0.2708], ["Ge", 0.7472, 0.25, 0.2708], ["Si", 0.5027, 0.5, 0.2708], ["Ge", 0.7472, 0.75, 0.2708], ["Si", 0.1223, 0.375, 0.2256], ["Ge", 0.3778, 0.125, 0.2256], ["Si", 0.1223, 0.875, 0.2256], ["Ge", 0.3778, 0.625, 0.2256], ["Si", 0.6223, 0.375, 0.2256], ["Ge", 0.8778, 0.125, 0.2256], ["Si", 0.6223, 0.875, 0.2256], ["Ge", 0.8778, 0.625, 0.2256], ["Si", 0.0027, 0.25, 0.1805], ["Ge", 0.2472, 0.0, 0.1805], ["Si", 0.0027, 0.75, 0.1805], ["Ge", 0.2472, 0.5, 0.1805], ["Si", 0.5027, 0.25, 0.1805], ["Ge", 0.7472, 0.0, 0.1805], ["Si", 0.5027, 0.75, 0.1805], ["Ge", 0.7472, 0.5, 0.1805], ["Si", 0.1223, 0.125, 0.1354], ["Ge", 0.3778, 0.375, 0.1354], ["Si", 0.1223, 0.625, 0.1354], ["Ge", 0.3778, 0.875, 0.1354], ["Si", 0.6223, 0.125, 0.1354], ["Ge", 0.8778, 0.375, 0.1354], ["Si", 0.6223, 0.625, 0.1354], ["Ge", 0.8778, 0.875, 0.1354], ["Si", 0.0041, 0.0017, 0.0886], ["Ge", 0.2534, 0.2388, 0.0919], ["Si", 0.0033, 0.5037, 0.0918], ["Ge", 0.2439, 0.7488, 0.0881], ["Si", 0.5035, 0.0006, 0.0895], ["Ge", 0.7453, 0.2487, 0.0887], ["Si", 0.5048, 0.5022, 0.0901], ["Ge", 0.7495, 0.7482, 0.0895], ["Si", 0.1208, 0.3651, 0.0533], ["Ge", 0.3805, 0.122, 0.0421], ["Si", 0.1201, 0.8772, 0.0406], ["Ge", 0.3831, 0.6264, 0.044], ["Si", 0.6211, 0.3782, 0.043], ["Ge", 0.8782, 0.1257, 0.0427], ["Si", 0.6184, 0.8694, 0.045], ["Ge", 0.8912, 0.6334, 0.0437], ["Si", 0.9933, 0.2715, 0.004], ["Ge", 0.277, 0.9704, 0.9952], ["Si", 0.9777, 0.7817, 0.9928], ["Ge", 0.2597, 0.4712, 0.0102], ["Si", 0.4788, 0.2732, 0.0002], ["Ge", 0.7589, 0.9794, 0.0008], ["Si", 0.4919, 0.7609, 0.9968], ["Ge", 0.7807, 0.4859, 0.0021], ["O", 0.5153, 0.6666, 0.8391], ["O", 0.2569, 0.5161, 0.7017], ["O", 0.5503, 0.2067, 0.9623], ["O", 0.3948, 0.6523, 0.562], ["O", 0.5762, 0.1993, 0.6084], ["O", 0.4819, 0.2958, 0.7439], ["Ti", 0.24, 0.2777, 0.5855], ["O", 0.9905, 0.0809, 0.6317], ["O", 0.4642, 0.1449, 0.8858], ["Ti", 0.653, 0.7388, 0.8189], ["Ti", 0.3976, 0.4265, 0.7138], ["O", 0.0432, 0.0382, 0.495], ["Ti", 0.0058, 0.0537, 0.8132], ["O", 0.7035, 0.7378, 0.4971], ["O", 0.9907, 0.5937, 0.8657], ["O", 0.4084, 0.0603, 0.6568], ["Y", 0.583, 0.6599, 0.5376], ["O", 0.1301, 0.9487, 0.7738], ["O", 0.2281, 0.7971, 0.5051], ["O", 0.2671, 0.8304, 0.841], ["Ti", 0.6588, 0.5376, 0.7381], ["O", 0.2428, 0.5251, 0.875], ["O", 0.7857, 0.5433, 0.948], ["Ti", 0.4655, 0.0799, 0.6029], ["O", 0.5526, 0.9414, 0.5933], ["O", 0.5953, 0.5019, 0.5882], ["O", 0.3151, 0.283, 0.8193], ["O", 0.4747, 0.402, 0.6632], ["O", 0.2151, 0.7249, 0.7562], ["Y", 0.2467, 0.0126, 0.518], ["O", 0.2058, 0.2114, 0.4992], ["O", 0.7639, 0.929, 0.6505], ["O", 0.5623, 0.4965, 0.4988], ["O", 0.06, 0.6853, 0.6925], ["O", 0.2294, 0.255, 0.644], ["Ti", 0.6277, 0.8512, 0.634], ["O", 0.6784, 0.0366, 0.8651], ["O", 0.9392, 0.4114, 0.8088], ["O", 0.7171, 0.2633, 0.8988], ["O", 0.7696, 0.4777, 0.8597], ["O", 0.6107, 0.1159, 0.4682], ["Y", 0.32, 0.6408, 0.8263], ["O", 0.3336, 0.1378, 0.5713], ["Ti", 0.1065, 0.8348, 0.7224], ["Ti", 0.2561, 0.7477, 0.5628], ["O", 0.0667, 0.2068, 0.7955], ["O", 0.7633, 0.253, 0.807], ["O", 0.9879, 0.3393, 0.8904], ["Ti", 0.4582, 0.9882, 0.7117], ["O", 0.7665, 0.2794, 0.4974], ["Y", 0.9148, 0.2721, 0.7543], ["O", 0.7157, 0.3918, 0.7294], ["Ti", 0.8839, 0.0289, 0.67], ["O", 0.9087, 0.3842, 0.9866], ["Ti", 0.6211, 0.1384, 0.9116], ["Ti", 0.4319, 0.5204, 0.6077], ["O", 0.156, 0.0857, 0.8677], ["Ti", 0.8261, 0.3134, 0.8572], ["Y", 0.6282, 0.2631, 0.6812], ["Y", 0.1773, 0.0771, 0.6736], ["O", 0.7126, 0.0247, 0.9473], ["O", 0.0829, 0.2739, 0.5739], ["Ti", 0.0385, 0.155, 0.9069], ["O", 0.3874, 0.8549, 0.983], ["Ti", 0.2864, 0.9261, 0.7926], ["O", 0.4207, 0.9776, 0.4897], ["Y", 0.1303, 0.3735, 0.8358], ["O", 0.4849, 0.5572, 0.7395], ["Ti", 0.7284, 0.5595, 0.6315], ["Y", 0.6289, 0.5857, 0.9047], ["Y", 0.3659, 0.7174, 0.705], ["Y", 0.8252, 0.9303, 0.8936], ["Ti", 0.8869, 0.5614, 0.8241], ["O", 0.6522, 0.875, 0.7908], ["O", 0.3206, 0.4191, 0.5842], ["O", 0.9179, 0.1388, 0.8619], ["O", 0.2642, 0.3124, 0.7317], ["O", 0.8151, 0.1768, 0.6851], ["O", 0.7416, 0.746, 0.8683], ["O", 0.067, 0.4475, 0.6426], ["O", 0.1355, 0.6768, 0.5976], ["O", 0.517, 0.8494, 0.6802], ["O", 0.2378, 0.996, 0.9412], ["O", 0.199, 0.5135, 0.7913], ["Ti", 0.3153, 0.4355, 0.9174], ["O", 0.4067, 0.87, 0.7551], ["O", 0.9776, 0.6446, 0.7781], ["O", 0.1202, 0.6076, 0.469], ["O", 0.662, 0.7126, 0.6056], ["O", 0.2487, 0.2904, 0.8972], ["O", 0.857, 0.8598, 0.979], ["O", 0.3558, 0.0674, 0.8113], ["O", 0.8775, 0.8839, 0.467], ["O", 0.1922, 0.5019, 0.9581], ["O", 0.0352, 0.7352, 0.9468], ["O", 0.3766, 0.374, 0.4699], ["Y", 0.1309, 0.8865, 0.898], ["O", 0.9837, 0.9128, 0.8479], ["Ti", 0.0402, 0.6104, 0.6379], ["O", 0.2743, 0.8965, 0.5793], ["Y", 0.9728, 0.2384, 0.515], ["O", 0.7513, 0.3917, 0.6345], ["O", 0.6941, 0.6082, 0.6863], ["O", 0.0319, 0.4382, 0.7281], ["O", 0.2277, 0.8752, 0.6882], ["O", 0.4045, 0.6327, 0.6452], ["Ti", 0.3188, 0.164, 0.8648], ["Ti", 0.353, 0.2115, 0.7664], ["Ti", 0.1433, 0.3686, 0.6915], ["O", 0.7301, 0.6148, 0.7846], ["O", 0.4665, 0.4721, 0.9084], ["O", 0.8811, 0.0629, 0.7754], ["O", 0.8833, 0.6053, 0.621], ["O", 0.3689, 0.3649, 0.9829], ["O", 0.5806, 0.0798, 0.7281], ["O", 0.9823, 0.4188, 0.4906], ["Ti", 0.1021, 0.5828, 0.7507], ["O", 0.0542, 0.2283, 0.6974], ["O", 0.8471, 0.2422, 0.5717], ["Y", 0.9382, 0.2825, 0.6285], ["O", 0.9889, 0.0115, 0.9269], ["Y", 0.6895, 0.0662, 0.7951], ["Y", 0.6786, 0.3176, 0.5604], ["Y", 0.9906, 0.52, 0.9301], ["O", 0.0653, 0.2192, 0.9631], ["O", 0.315, 0.0773, 0.7305], ["O", 0.5598, 0.6978, 0.9573], ["O", 0.0013, 0.951, 0.7021]]}, "definitions": "The barrier for holes is the channel's valence edge less the insulator's, and that for electrons is the insulator's conduction edge less the channel's. By our own rule, the glass's valence edge passes over one filled level for every 20 anions, which in oxides usually puts it 0.2 to 0.7 eV under the highest, and with nitrogen can put it further. Its conduction edge passes over up to as many empty levels that are spread over fewer than ten atoms.", "run_times": ["r²SCAN and HSE06 on the channel's crystal in our DFT code (8 atoms): 40 s on 16 vCPUs (AMD EPYC).", "melt, quench and vibrations of the glass with PET-MAD, 6 runs (98 atoms): 1,936 to 2,183 s each on 4 vCPUs (AMD EPYC).", "r²SCAN relaxation of the glass in our DFT code, 6 runs (98 atoms): 217 to 572 s each on 16 vCPUs (AMD EPYC, Intel Xeon).", "levels of the glass in our DFT code, once with HSE06 and twice with dielectric-dependent PBE0, 6 runs (98 atoms): 278 to 451 s each on 16 vCPUs (AMD EPYC).", "melt and quench of the insulator on the channel with PET-MAD, 10 runs (216 atoms): 794 to 1,405 s each on 16 vCPUs (AMD EPYC).", "r²SCAN relaxation of the stack in our DFT code, 10 runs (216 atoms): 167 to 406 s each on 16 vCPUs (AMD EPYC, Intel Xeon)."]}